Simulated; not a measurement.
{"formula": "Zr4AlN2", "space_group": "Cmcm", "property": "relaxed structure and formation energy", "method": {"name": "r²SCAN", "program": "dft", "known_error": "On compounds other than oxides and halides in our tests, it missed measured formation enthalpies by 0.06 eV per atom and volumes by 1.6% on average. Its competing phases and elements may have used one too. Put on one zero, their energies agreed within 0.13 meV per atom in nine of ten, but about one magnetic run in fifty ended in another state."}, "notes": ["A learned potential took the relaxation's first steps, and DFT finished it. No distortion of lower symmetry was looked for, except any that an order of spins or orbitals brings, so the crystal may be unstable against one.", "The hull is built from a list of measured and predicted phases of these elements, in the same method. Most of those were relaxed by a learned potential and then loosely by DFT, which in a few left the potential's cell as it was.", "In our tests the cohesive energies of 22 transition metals missed by 0.4 eV per atom on average, and a compound carries its elements' errors in proportion.", "The states at the Fermi level are averaged over about 0.1 eV.", "A label such as Zr1 counts that element's sites, in the structure's order.", "The formation energy is relative to ω-Zr (lower in r²SCAN than its usual form), fcc Al and N₂ molecules.", "Our list of phases has no other structure of this formula, so none was compared."], "structure": {"cell": {"a": 3.373, "b": 11.25, "c": 11.693}, "sites": [["Zr", "4a", 0, 0, 0], ["Zr", "4c", 0, 0.4177, 0.25], ["Zr", "8f", 0, 0.2615, 0.604], ["Al", "4c", 0, 0.1094, 0.25], ["N", "8f", 0, 0.3671, 0.0611]], "relaxed_in": "r²SCAN", "before_relaxation": {"source": "a calculated one from the Alexandria database", "space_group": "Cmcm", "cell": {"a": 3.392, "b": 11.282, "c": 11.766}, "sites": [["Zr", "4a", 0, 0, 0], ["Zr", "4c", 0, 0.4175, 0.25], ["Zr", "8f", 0, 0.2609, 0.6041], ["Al", "4c", 0, 0.1099, 0.25], ["N", "8f", 0, 0.3666, 0.0612]]}}, "values": {"formation_energy_eV_per_atom": -1.287, "energy_above_hull_meV_per_atom": 53, "cohesive_energy_eV_per_atom": 6.42, "band_gap_eV": 0.0, "states_at_fermi_level_per_eV_per_atom": 0.37, "unenhanced_sommerfeld_coefficient_mJ_per_K2_per_mol_of_atoms": 0.88, "density_g_per_cm3": 6.29, "volume_Å3_per_atom": 15.84, "magnetic_order": "none", "dimensions_of_bonding": 3, "is_polar": false, "nearest_neighbours_Å": {"Zr–N": 2.27, "Zr–Al": 2.74}, "neighbours": {"Zr1": "4 N at 2.36 Å, 2 Al at 3.17 Å and 12 Zr at 3.18 to 3.50 Å", "Zr2": "2 N at 2.28 Å (151° apart), 2 Al at 2.74 Å and 10 Zr (4 at 3.13, 2 at 3.37 and 4 at 3.50 Å) [1 more Al at 3.47 Å]", "Zr3": "3 N (1 at 2.27 and 2 at 2.28 Å), 2 Al at 2.81 Å and 10 Zr at 2.97 to 3.42 Å", "Al": "8 Zr (2 at 2.74, 4 at 2.81 and 2 at 3.17 Å)", "N": "6 Zr (1 at 2.27, 3 at 2.28 and 2 at 2.36 Å) [NZr₆ octahedron, angles 82 to 98°]"}, "shortest_distances_of_other_pairs_Å": {"Al–Al": 3.37}, "lowest_mixture_of_other_formulas": [{"formula": "Zr3AlN", "space_group": "Cmcm", "share_of_atoms": 0.714, "formation_energy_eV_per_atom": -1.095, "structure_is_from": "the Materials Project"}, {"formula": "ZrN", "space_group": "P6_3/mmc", "share_of_atoms": 0.286, "formation_energy_eV_per_atom": -1.953, "structure_is_from": "our own calculations"}], "energy_above_that_mixture_meV_per_atom": 53}, "notes_on_the_results": {"notes": ["The ZrN in the mixture lies 16 meV per atom below a measured form, which is in space group Fm-3m (COD 1538058).", "No lower state came from starting with parallel spins."]}, "run_times": {"relaxation_and_ground_state": ["The learned potential PET-MAD, first guess at the structure, which DFT may not use (14 atoms): 10 s on 4 vCPUs (AMD EPYC).", "r²SCAN single point, 5 runs (14 atoms): from 12 s (225 k-points, light settings) to 98 s (225 k-points, spin-polarised, light settings) on 4 vCPUs, summing to 3.6 min.", "r²SCAN relaxation (14 atoms, 192 k-points, 5 steps): 38 s on 4 vCPUs (Intel Xeon Platinum 8259CL).", "r²SCAN relaxation (14 atoms, 450 k-points, 4 steps): 10 s on 16 vCPUs (AMD EPYC).", "r²SCAN single point with band energies (14 atoms, 192 k-points, bands at 206 k-points): 3 s on one H100 GPU.", "Together these used 20 vCPU-minutes and 3 s of an H100."]}}